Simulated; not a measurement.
{"formula": "Au2ZnSn", "space_group": "P2_1/m", "property": "band gap", "method": {"name": "HSE06, without phonons or spin–orbit coupling", "program": "dft", "known_error": "In our tests HSE06 closed several narrow gaps, of up to 0.3 eV, and an optical one of 0.75 eV. A zero can also be false where the real crystal has a lower symmetry."}, "values": {"band_gap_eV": 0.0, "band_gap_with_spin_orbit_eV": null}, "structure": {"cell": {"a": 5.53, "b": 3.86, "c": 7.564, "beta": 107.68}, "sites": [["Au", "2e", 0.0673, 0.25, 0.3722], ["Au", "2e", 0.6636, 0.25, 0.7981], ["Zn", "2e", 0.6134, 0.25, 0.4199], ["Sn", "2e", 0.2198, 0.25, 0.8962]], "relaxed_in": "r²SCAN", "starting_structure": "a calculated one from the Alexandria database"}, "ground_state": {"method": "r²SCAN", "program": "dft", "energy_above_hull_meV_per_atom": 60, "band_gap_eV": 0.0, "band_gap_with_spin_orbit_eV": 0.0, "magnetic_order": "none"}, "notes_on_the_results": {"notes": ["HSE06 with spin–orbit coupling wasn't run, since so plain a metal would have no gap with it either."]}, "run_times": {"this_property": ["HSE06 single point with band energies (8 atoms, 96 k-points, bands at 6 k-points): 30 s on 16 vCPUs (Intel Xeon)."]}}